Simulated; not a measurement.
{"formula": "MgZrV2O6", "space_group": "P1", "property": "refractive index and optical absorption", "method": {"name": "r²SCAN+U by independent particles, moved to HSE06's gap, without excitons, local fields, phonons or spin–orbit coupling", "program": "dft", "known_error": "We have no test on magnets, and in our tests on 54 other crystals with direct gaps over 1.2 eV, it missed the refractive index measured below the gap by 3% on average."}, "notes": ["The onsets share the error of HSE06's gap. In our tests on seven magnetic oxides of Ti or V, HSE06's gap was 0.9 to 2.2 eV wider than the measured one.", "The remaining notes are on the crystal's structure and ground state.", "In our tests on oxides, the gap in r²SCAN with a U missed measured ones by 0.5 eV on average, and was about as often too wide as too narrow.", "r²SCAN+U can choose the wrong magnetic order, or give one to a crystal that really has none.", "With a U, an order of the d orbitals can distort a crystal far more than it really does."], "caution": "Some of these results are doubtful; see the notes after them.", "structure": {"cell": {"a": 5.148, "b": 5.184, "c": 5.496, "alpha": 91.14, "beta": 117.32, "gamma": 119.16}, "sites": [["Mg", "1a", 0, 0, 0], ["Zr", "1a", 0.0073, 0.5021, 0.508], ["V", "1a", 0.5829, 0.7987, 0.3733], ["V", "1a", 0.589, 0.2978, 0.8845], ["O", "1a", 0.0791, 0.4084, 0.167], ["O", "1a", 0.1013, 0.1907, 0.6771], ["O", "1a", 0.489, 0.9142, 0.6733], ["O", "1a", 0.4897, 0.0819, 0.1821], ["O", "1a", 0.7597, 0.5901, 0.6656], ["O", "1a", 0.7609, 0.6828, 0.1729]], "relaxed_in": "r²SCAN+U (U = 1 eV on V)", "starting_structure": "a calculated one from the Alexandria database"}, "values": {"refractive_index_at_long_wavelengths": 2.12, "electronic_permittivity": 4.48, "refractive_index_at_589_nm": 2.2, "refractive_index_at_589_nm_by_polarisation": {"at 21° from c": 2.16, "at 61° from b": 2.2, "at 24° from a": 2.25}, "birefringence_at_long_wavelengths": 0.076, "birefringence_at_589_nm": 0.088, "abbe_number": 13, "onset_of_direct_absorption_at_1_per_μm_eV": 2.94, "onset_above_band_gap_eV": 0.06, "onset_of_direct_absorption_at_10_per_μm_eV": 3.01, "direct_absorption_at_589_nm_per_μm": 0, "efficiency_of_an_ideal_solar_cell_0.5_μm_thick_by_direct_absorption_percent": 4.8}, "ground_state": {"method": "r²SCAN+U", "program": "dft", "energy_above_hull_meV_per_atom": 75, "magnetic_order": "antiferromagnetic"}, "notes_on_the_results": {"notes": ["Every transition is moved up by 1.51 eV, which makes the least direct gap 2.94 eV, as in HSE06. The band gap in HSE06 is 2.88 eV, and without phonons nothing is absorbed between the two.", "The transition across r²SCAN+U's least direct gap is weak: its Kane energy 2|p|²/m is 0.04 eV, as a mean over polarisations. No transition at that point up to 3.0 eV higher has a mean Kane energy of 1 eV. But absorption is strong just above that gap, so the transition across the least direct gap doesn't describe the edge.", "The polarisations' onsets lie close together: their spread, from where one reaches 1 per μm to where all do, is 0.05 eV.", "Up to 10 eV, the mean ε₂, smoothed by 0.1 eV, has peaks of 1.8 at 3.3 eV, 2.6 at 5.7 eV and 5.6 at 9.1 eV.", "Sunlight (AM1.5G) offers 2.6 mA/cm² above the band gap of 2.88 eV, of which a film 500 nm thick on a mirror, with no reflection at its front, absorbs 2.0 by direct transitions. With only the radiative loss of a perfect absorber with that gap, a film's efficiency would be 4.8%. That is as uncertain as the absorption near the edge.", "The shift exceeds the gap that it corrects, so the strength of the absorption near the edge is uncertain. Where that absorption is strong, the index is uncertain too, even at long wavelengths. In a magnet one shift for all transitions is crude, and those within an ion's own shell, which colour many such crystals, are missing.", "The remaining notes are on the crystal's structure and ground state.", "The crystal's relaxation began in space group R3 with 10 atoms in the primitive cell, and didn't keep that symmetry.", "Against the structure on which the magnetic orders were first compared, the lowest one's relaxation strains the crystal by up to 1.4% and shifts atoms by up to 0.05 Å."]}, "run_times": {"this_property": ["HSE06 single point with band energies (20 atoms, 32 k-points, bands at 3 k-points, spin-polarised): 98 s on 16 vCPUs (AMD EPYC).", "r²SCAN+U single point with independent-particle optics (20 atoms, 256 k-points, 166 bands, k·p interpolation between the k-points, spin-polarised): 3.0 min on 16 vCPUs (AMD EPYC).", "r²SCAN+U single point with independent-particle optics (20 atoms, 256 k-points, 1 k-point for the optics, 55 empty bands, spin-polarised): 3.1 min on 16 vCPUs (AMD EPYC).", "Together these used 2.1 vCPU-hours."]}}